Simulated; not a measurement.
{"formula": "Fe2Rh4ZnGa", "space_group": "P4/mmm", "property": "magnetic moments under pressure", "method": {"name": "r²SCAN, from cells of slightly less and more volume with the shape and atoms relaxed, at 0 K", "program": "dft", "known_error": "In our tests of r²SCAN on three strongly magnetic metals, the net moment's fall with pressure was within 12% of the measured one in two of them, but three times too small in YFe₂, and in 29 crystals whose d ln m/d ln V was 1 or more, another meta-GGA found no magnetic order in half, and typically differed by a factor of two in the rest."}, "notes": ["The remaining notes are on the crystal's structure and ground state.", "r²SCAN can give a metal moments that are too large, or that the real one lacks, and can choose the wrong order."], "values": {"log_moment_slope_with_log_volume": 0.24, "hydrostatic_bulk_modulus_GPa": 217}, "structure": {"cell": {"a": 4.222, "c": 5.973}, "sites": [["Fe", "1a", 0, 0, 0], ["Fe", "1d", 0.5, 0.5, 0.5], ["Rh", "4i", 0, 0.5, 0.2485], ["Zn", "1b", 0, 0, 0.5], ["Ga", "1c", 0.5, 0.5, 0]], "relaxed_in": "r²SCAN", "starting_structure": "a calculated one from the Open Quantum Materials Database"}, "ground_state": {"method": "r²SCAN", "program": "dft", "energy_above_hull_meV_per_atom": 0, "magnetic_order": "ferromagnetic"}, "notes_on_the_results": {"notes": ["With 2% less and more volume (steps of 0.02 in ln V), and the shape and atoms relaxed, in the same magnetic order, the pressure changes by +4.55 and −4.13 GPa, which is a bulk modulus of 217 GPa. Each 1% of volume changes a by 0.33% and c by 0.34%.", "The integral of the spin density's size, which is 1.25 μB per atom, changes by −0.47% when squeezed and by +0.47% when stretched, so d ln m/d ln V is 0.24. The net moment changes by −0.005 and +0.005 μB per formula unit."]}, "run_times": {"this_property": ["r²SCAN relaxation in a fixed cell, 5 runs (8 atoms, 810 k-points, spin-polarised): from 12 s (1 step) to 16 s (3 steps) on 16 vCPUs (AMD EPYC), summing to 68 s."]}}